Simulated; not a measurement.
{"formula": "Rb2GeS3", "space_group": "C2/m", "property": "band gap", "method": {"name": "HSE06, without phonons or spin–orbit coupling, but for the values that name the coupling", "program": "dft", "known_error": "In our tests on 150 semiconductors to which it gave 1 to 4 eV, HSE06 missed the measured gap by 0.3 eV on average, and was up to about 1 eV too narrow in ionic ones."}, "notes": ["Coordinates of k are in the reciprocal axes of the conventional cell."], "caution": "The crystal's structure or ground state is in some doubt; see the notes after the results.", "structure": {"cell": {"a": 13.324, "b": 6.865, "c": 9.578, "beta": 124.86}, "sites": [["Rb", "4i", 0.082, 0, 0.3626], ["Rb", "4i", 0.3058, 0, 0.1844], ["Ge", "4i", 0.3805, 0, 0.8144], ["S", "4g", 0, 0.2552, 0], ["S", "4i", 0.2035, 0, 0.774], ["S", "4i", 0.3874, 0, 0.5948]], "relaxed_in": "r²SCAN+rVV10", "starting_structure": "a calculated one from the Alexandria database"}, "values": {"band_gap_eV": 3.39, "gap_type": "indirect", "valence_top_at": "Γ", "conduction_bottom_at": "zone-boundary point k = (1, 0, −0.5)", "least_direct_gap_eV": 3.48, "least_direct_gap_at": "zone-boundary point k = (1, 0, −0.5)", "band_gap_with_spin_orbit_eV": 3.39}, "ground_state": {"method": "r²SCAN+rVV10", "program": "dft", "energy_above_hull_meV_per_atom": 0, "band_gap_eV": 2.63, "magnetic_order": "none"}, "notes_on_the_results": {"notes": ["Spin–orbit coupling doesn't change the gap in r²SCAN on this structure, and so is taken not to change HSE06's.", "The remaining notes are on the crystal's structure and ground state.", "The crystal's relaxation began in space group P-1 with 12 atoms in the primitive cell, and ended within 0.03 Å of the higher symmetry of space group C2/m.", "Learned potentials relaxed some other structures of this formula and put them higher, and DFT didn't calculate them, so one may still be lower."]}, "run_times": {"this_property": ["HSE06 single point with band energies (12 atoms, 36 k-points, bands at 7 k-points): 41 s on 16 vCPUs (Intel Xeon).", "r²SCAN single point (12 atoms, 36 k-points): 12 s on 4 vCPUs (Intel Xeon).", "r²SCAN single point (12 atoms, 120 k-points): 5 s on 16 vCPUs (AMD EPYC).", "r²SCAN single point with band energies, 2 runs (12 atoms, 36 k-points): 9 s (bands at 131 k-points) and 13 s (bands at 45 k-points) on 16 vCPUs (Intel Xeon).", "r²SCAN single point with band energies (12 atoms, 36 k-points, bands at 15 k-points): 22 s on 4 vCPUs (Intel Xeon).", "r²SCAN+SOC single point with band energies (12 atoms, 36 k-points, with a search for the band edges over many further k-points): 19 s on 16 vCPUs (Intel Xeon).", "Together these used 25 vCPU-minutes.", "Of these, the runs added for a study of the band edges with spin–orbit coupling (methods run: r²SCAN, r²SCAN+SOC) used 15 vCPU-minutes.", "A calculation may also rest on runs that weren't added for it."]}}